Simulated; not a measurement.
{"formula": "BaAg2SiO4", "space_group": "I222", "property": "relaxed structure and formation energy", "method": {"name": "r²SCAN", "program": "dft", "known_error": "On oxides and halides in our tests, it missed measured formation enthalpies by 0.07 eV per atom and volumes by 1% on average. Its competing phases and elements may have used any of our builds. Put on one zero, their energies agreed within 0.13 meV per atom in nine of ten, but about one magnetic run in fifty ended in another state."}, "notes": ["A learned potential took the relaxation's first steps, and DFT finished it. No distortion of lower symmetry was looked for, except any that an order of spins or orbitals brings, so the crystal may be unstable against one.", "The hull is built from a list of measured and predicted phases of these elements, in the same method. Most of those were relaxed by a learned potential and then loosely by DFT, which in a few left the potential's cell as it was.", "In our tests the cohesive energies of 22 transition metals missed by 0.4 eV per atom on average, and a compound carries its elements' errors in proportion.", "Our list of phases has no other structure of this formula, so none was compared.", "r²SCAN puts Cu's and Ag's filled d levels too high, so such a compound's gap is typically 0.8 to 1.5 eV too narrow, and can close."], "structure": {"cell": {"a": 5.806, "b": 5.865, "c": 6.916}, "sites": [["Ag", "4i", 0, 0, 0.2753], ["Ba", "2b", 0.5, 0, 0], ["Si", "2d", 0, 0.5, 0], ["O", "8k", 0.163, 0.3361, 0.8636]], "relaxed_in": "r²SCAN", "before_relaxation": {"source": "a calculated one from the Open Quantum Materials Database", "space_group": "I222", "cell": {"a": 5.821, "b": 5.898, "c": 6.968}, "sites": [["Ag", "4i", 0, 0, 0.279], ["Ba", "2b", 0.5, 0, 0], ["Si", "2d", 0, 0.5, 0], ["O", "8k", 0.1631, 0.3348, 0.8633]]}}, "values": {"formation_energy_eV_per_atom": -2.017, "energy_above_hull_meV_per_atom": 65, "cohesive_energy_eV_per_atom": 4.99, "band_gap_eV": 1.05, "gap_is_direct": false, "least_direct_gap_eV": 2.1, "density_g_per_cm3": 6.28, "volume_Å3_per_atom": 14.72, "magnetic_order": "none", "dimensions_of_bonding": 3, "is_polar": false, "nearest_neighbours_Å": {"Si–O": 1.65, "Ag–O": 2.26, "Ba–O": 2.85}, "neighbours": {"Ag": "4 O (2 at 2.26 and 2 at 2.39 Å) and 1 Ag at 3.11 Å [AgO₄, with angles of 96, 97, 133 and 149°]", "Ba": "8 O (4 at 2.85 and 4 at 2.93 Å) [distorted BaO₈ triangular dodecahedron]", "Si": "4 O at 1.65 Å [SiO₄ tetrahedron]", "O": "1 Si at 1.65 Å, 2 Ag at 2.26 and 2.39 Å and 2 Ba at 2.85 and 2.93 Å"}, "shortest_distances_of_other_pairs_Å": {"Ag–Si": 3.29, "Ag–Ba": 3.32, "Ba–Si": 3.46}, "lowest_mixture_of_other_formulas": [{"formula": "BaSiO3", "space_group": "C2/c", "share_of_atoms": 0.625, "formation_energy_eV_per_atom": -3.243, "structure_is_from": "the Materials Project"}, {"formula": "Ag2O", "space_group": "Pn-3m", "share_of_atoms": 0.375, "formation_energy_eV_per_atom": -0.148, "structure_is_from": "the Materials Project"}], "energy_above_that_mixture_meV_per_atom": 65}, "notes_on_the_results": {"notes": ["Through its 4 O, Ag shares edges with 4 Ba, and corners with 4 Ag (Ag–O–Ag 126°) and 4 Si. Through its 8 O, Ba shares edges with 8 Ag and 2 Si, and corners with 8 Ba and 4 Si. Through its 4 O, Si shares edges with 2 Ba, and corners with 8 Ag and 4 Ba.", "The formation energy is relative to fcc Ag, bcc Ba, diamond Si and O₂ molecules.", "No lower state came from starting with parallel or opposed spins.", "The band gap is indirect, from the zone-boundary point k = (0, 0, 1) to Γ. The least direct gap lies at Γ. Here k is in the reciprocal axes of the conventional cell."]}, "run_times": {"relaxation_and_ground_state": ["The learned potential PET-MAD, first guess at the structure, which DFT may not use (8 atoms): 12 s on 4 vCPUs (AMD EPYC).", "r²SCAN single point, 4 runs (8 atoms): from 7 s (4×4×4 k-mesh, light settings) to 18 s (4×4×4 k-mesh, spin-polarised, light settings) on 4 vCPUs, summing to 52 s.", "r²SCAN relaxation (8 atoms, 72 k-points, 5 steps): 13 s on 4 vCPUs (AMD EPYC).", "r²SCAN single point with band energies, 2 runs (8 atoms, 72 k-points): 9 s (bands at 8 k-points) and 16 s (bands at 96 k-points) on 4 vCPUs.", "Together these used 6.8 vCPU-minutes."]}}